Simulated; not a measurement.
{"material": "amorphous SiO₂/largely crystalline HfO₂ with an oxide layer of 75% B and 25% Ba", "family": "dipole layers between amorphous silica and largely crystalline hafnia", "design": {"dopant": "B", "codopant": "Ba", "share": 25}, "added_cations_1e14_per_cm2": {"B": 5.44, "Ba": 1.81}, "method": "Learned potentials made this structure. NEP89 quenched the two films, and PET-MAD relaxed them, and then, with every mass set to 25 u, melted the middle of the stack at 5000 K, held it at 3200 K for 4.5 ps, cooled it to 1400 K in 9 ps and then to 100 K, and relaxed it. r²SCAN at 500 eV (PAW, Γ point, dipole correction) then relaxed it for up to 12 steps, towards 0.12 eV/Å. Atoms tagged 0 stayed where the potentials put them, and those tagged 2 moved as one body. The undoped stacks' and crystalline oxides' values were calculated beforehand in the DFT code, with the same PAW files. A threshold shift is the vacuum step of a blank, which is the same stack with a layer of HfO₂, less this stack's.", "check_against_measurements": "This method missed its check: for six elements, differences between mean shifts were 0.32 V off, where 0.25 was allowed and predicting no change gives 0.44. That supports a large change's direction, and not its size. The other quantities are unchecked. No measured shift was compared for B. No measured shift was compared for Ba.", "limits": "There is no silicon channel, gate metal or fixed charge, and the layer was put at the interface by hand. The potentials have no explicit long-range electrostatics. PET-MAD's energies favour large dipoles more than r²SCAN's do, so it probably exaggerates differences between layers. The slab's free faces can set its gap. The melt's height is fixed by an assumed volume for each oxide, which the added thickness mostly repeats.", "note": "This is one small glass. Its step scatters from glass to glass by 0.6 to 1.2 V, depending on the layer, so only the mean of many is a prediction. A state's shares are as the DFT code divides it among the atoms, and another division would give other shares.", "zero_of_the_shifts": "The blank only adds HfO₂ to HfO₂, which should shift nothing, yet its vacuum step lies 0.26 ± 0.05 V from that of the stack with no layer, for an unknown cause. So the zero of these shifts is unsure by about that much, and those from the blank were mostly more negative than the measured ones.", "threshold_shift_of_all_cells_V": {"mean": -0.662, "standard_error": 0.083, "cells": 128, "mean_from_the_stack_with_no_layer": -0.397}, "r2SCAN": {"vacuum_step_hafnia_less_silica_eV": -2.532, "slab_gap_eV": 3.034, "highest_filled_state_shares": {"O": 0.93, "Si": 0.03, "Hf": 0.0, "B": 0.0, "Ba": 0.03}, "lowest_empty_state_shares": {"O": 0.4, "Si": 0.0, "Hf": 0.6, "B": 0.0, "Ba": 0.0}, "threshold_shift_V": 1.505, "largest_force_left_eV_per_angstrom": 1.158, "dopants": {"B": {"effective_coordination_number": 2.93, "oxygen_bond_angstrom": 1.375, "share_of_its_oxygens_on_Si": 0.38, "share_of_its_oxygens_on_Hf": 0.5}, "Ba": {"effective_coordination_number": 4.58, "oxygen_bond_angstrom": 2.603, "share_of_its_oxygens_on_Si": 0.33, "share_of_its_oxygens_on_Hf": 0.56}}, "Si_O_Si_bridges": 43, "oxygens_on_one_Si": 10, "O_O_bonds": 0}, "structure_from_the_learned_potentials": {"cell_angstrom": [10.5, 10.5, 29.0], "elements": "O Si O Si O O O O O O Si O Si O O O O Si O Si O O O Si O O Si O O O O Si Si Si O O Si O Si O O O O O O O Si Si Si O Si O Si Si O Si O O O O Si O Si Si O O O O O O Si O O Hf O O O O O O O Hf O O Hf O O Hf Hf Hf Hf O O O O O Hf O O O O O Hf O Hf Hf Hf O Hf O Hf Hf O O O Hf O Hf Hf O O O O Hf O O O O O O Hf O O Hf O O Hf O O Hf Hf O O O O O B Ba O O O B O O O O B B B Ba O O B", "tags": "1000110001011011010110111001100111110001110011100010011110000100000001001121121222111222111222112121122121211221121121122122122221122211211222111111111111111111111", "positions_angstrom": [[8.993, 2.82, 11.047], [8.499, 0.38, 6.581], [6.005, 5.307, 8.173], [9.253, 5.872, 7.116], [6.822, 2.442, 12.44], [6.828, 3.698, 10.157], [2.183, 1.842, 8.362], [8.112, 10.235, 8.024], [0.698, 2.908, 6.442], [6.185, 9.074, 9.604], [9.8, 2.844, 7.289], [9.628, 5.394, 10.706], [1.066, 2.216, 9.464], [5.594, 0.103, 7.555], [1.214, 3.382, 15.404], [9.489, 0.372, 12.433], [1.512, 9.627, 8.03], [6.354, 8.127, 10.984], [10.091, 1.973, 8.625], [9.242, 6.876, 10.076], [3.75, 5.591, 13.287], [7.318, 10.379, 5.569], [6.961, 1.093, 9.934], [4.693, 5.413, 14.604], [6.468, 9.003, 12.284], [7.854, 5.862, 6.284], [1.434, 7.113, 6.267], [0.97, 1.307, 10.759], [2.587, 8.467, 10.001], [1.994, 0.681, 6.001], [9.397, 4.352, 7.655], [1.486, 8.312, 11.213], [0.507, 0.575, 12.138], [0.498, 2.833, 14.019], [1.329, 9.669, 12.079], [5.03, 7.071, 11.241], [5.011, 2.874, 6.366], [5.503, 6.865, 6.066], [4.252, 7.87, 6.074], [7.782, 7.302, 10.654], [2.381, 7.418, 12.224], [1.718, 3.668, 9.931], [9.069, 6.907, 8.38], [4.816, 9.271, 5.358], [0.038, 7.795, 10.594], [2.917, 5.451, 10.806], [7.108, 3.713, 13.495], [2.5, 8.381, 8.422], [2.096, 2.129, 6.757], [8.59, 2.023, 6.559], [3.638, 6.426, 11.881], [5.71, 4.23, 5.785], [5.738, 3.947, 9.05], [9.468, 4.207, 11.794], [8.292, 4.593, 12.847], [7.428, 2.352, 10.865], [0.248, 3.88, 12.787], [1.685, 7.072, 7.886], [0.053, 6.23, 6.148], [9.991, 10.393, 6.275], [1.025, 9.971, 6.5], [4.854, 6.93, 15.23], [6.66, 10.376, 8.737], [6.28, 5.552, 6.572], [3.852, 8.416, 7.541], [5.303, 1.534, 5.484], [3.381, 3.003, 6.332], [5.571, 2.79, 7.911], [1.128, 8.597, 5.672], [1.264, 1.515, 13.386], [5.718, 0.02, 5.932], [2.946, 6.941, 5.581], [0.814, 2.537, 18.933], [8.117, 9.168, 18.221], [6.351, 9.162, 21.822], [6.391, 5.22, 17.98], [10.016, 7.884, 17.775], [6.348, 3.915, 21.823], [2.884, 0.084, 18.107], [8.101, 3.589, 23.634], [8.101, 8.841, 23.635], [4.599, 5.03, 22.117], [2.796, 8.012, 18.103], [9.838, 10.446, 18.112], [9.804, 1.288, 19.55], [9.85, 9.163, 21.819], [1.107, 1.147, 23.582], [8.099, 10.278, 22.109], [1.167, 3.892, 17.401], [2.801, 1.564, 19.404], [8.055, 4.077, 18.188], [9.853, 1.189, 21.628], [4.601, 1.147, 23.581], [2.847, 3.916, 21.824], [6.482, 0.296, 17.78], [8.0, 0.015, 19.943], [4.601, 10.277, 22.11], [4.73, 0.03, 19.894], [1.098, 3.587, 23.642], [1.12, 0.163, 19.988], [6.324, 8.178, 18.059], [6.35, 6.44, 21.632], [2.849, 7.693, 23.214], [8.134, 5.232, 19.943], [2.849, 2.44, 23.209], [4.486, 4.114, 17.897], [9.85, 2.443, 23.21], [0.173, 7.562, 15.5], [1.171, 9.293, 18.345], [1.096, 8.84, 23.636], [1.1, 5.028, 22.116], [9.959, 6.491, 19.513], [6.216, 2.613, 17.615], [2.852, 1.193, 21.622], [5.605, 1.178, 15.7], [2.771, 6.554, 19.527], [4.596, 3.587, 23.638], [6.323, 6.663, 19.491], [4.507, 9.124, 18.262], [9.853, 3.912, 21.823], [8.093, 1.15, 23.579], [1.105, 5.304, 20.048], [1.106, 6.4, 23.586], [1.099, 10.279, 22.109], [4.579, 7.742, 19.785], [2.854, 6.443, 21.63], [2.848, 9.168, 21.827], [9.85, 6.439, 21.632], [8.102, 6.399, 23.587], [9.916, 5.041, 17.981], [6.272, 1.432, 19.542], [6.348, 1.19, 21.623], [4.601, 8.837, 23.635], [6.351, 7.691, 23.214], [4.577, 2.602, 19.554], [8.139, 2.538, 19.466], [9.85, 7.695, 23.211], [2.616, 5.218, 17.897], [4.528, 5.258, 19.777], [6.348, 2.442, 23.207], [8.102, 5.029, 22.114], [4.6, 6.396, 23.591], [2.934, 2.712, 17.624], [7.494, 3.144, 14.993], [1.344, 9.425, 16.27], [8.213, 7.718, 19.61], [1.409, 8.208, 15.644], [7.581, 10.288, 13.911], [8.574, 8.707, 16.188], [5.982, 4.777, 13.85], [4.199, 3.878, 9.667], [6.104, 1.38, 16.877], [1.005, 7.836, 19.791], [9.07, 2.97, 16.766], [4.303, 9.026, 16.185], [9.578, 2.241, 14.558], [8.728, 2.799, 15.463], [3.913, 7.877, 15.558], [2.961, 4.297, 10.107], [3.062, 0.85, 15.442], [2.57, 7.618, 15.239], [4.375, 4.459, 15.887], [9.726, 8.041, 16.383]]}, "structure_after_r2SCAN": {"cell_angstrom": [10.5, 10.5, 29.0], "elements": "O Si O Si O O O O O O Si O Si O O O O Si O Si O O O Si O O Si O O O O Si Si Si O O Si O Si O O O O O O O Si Si Si O Si O Si Si O Si O O O O Si O Si Si O O O O O O Si O O Hf O O O O O O O Hf O O Hf O O Hf Hf Hf Hf O O O O O Hf O O O O O Hf O Hf Hf Hf O Hf O Hf Hf O O O Hf O Hf Hf O O O O Hf O O O O O O Hf O O Hf O O Hf O O Hf Hf O O O O O B Ba O O O B O O O O B B B Ba O O B", "tags": "1000110001011011010110111001100111110001110011100010011110000100000001001121121222111222111222112121122121211221121121122122122221122211211222111111111111111111111", "positions_angstrom": [[8.997, 2.768, 10.945], [8.499, 0.38, 6.581], [6.005, 5.307, 8.173], [9.253, 5.872, 7.116], [6.902, 2.379, 12.431], [6.821, 3.662, 10.16], [2.183, 1.842, 8.362], [8.112, 10.235, 8.024], [0.698, 2.908, 6.442], [6.208, 9.009, 9.49], [9.8, 2.844, 7.289], [9.598, 5.368, 10.58], [1.059, 2.133, 9.448], [5.594, 0.103, 7.555], [0.845, 3.252, 15.115], [9.422, 0.115, 12.031], [1.512, 9.627, 8.03], [6.297, 8.025, 10.82], [10.091, 1.973, 8.625], [9.259, 6.884, 10.04], [3.767, 5.064, 12.576], [7.318, 10.379, 5.569], [6.916, 1.044, 9.954], [4.427, 4.977, 14.072], [6.081, 8.863, 12.146], [7.854, 5.862, 6.284], [1.434, 7.113, 6.267], [1.027, 1.049, 10.594], [2.622, 8.528, 9.992], [1.994, 0.681, 6.001], [9.397, 4.352, 7.655], [1.552, 8.205, 11.179], [0.446, 0.361, 11.92], [0.301, 2.678, 13.722], [1.356, 9.508, 12.134], [5.084, 6.843, 10.87], [5.011, 2.874, 6.366], [5.503, 6.865, 6.066], [4.252, 7.87, 6.074], [7.837, 7.355, 10.673], [2.518, 7.259, 12.07], [1.713, 3.548, 10.005], [9.069, 6.907, 8.38], [4.816, 9.271, 5.358], [0.099, 7.722, 10.575], [2.811, 5.629, 10.152], [7.162, 3.686, 13.42], [2.5, 8.381, 8.422], [2.096, 2.129, 6.757], [8.59, 2.023, 6.559], [3.654, 6.255, 11.422], [5.71, 4.23, 5.785], [5.738, 3.947, 9.05], [9.447, 4.183, 11.64], [8.33, 4.563, 12.758], [7.432, 2.308, 10.832], [0.238, 3.805, 12.563], [1.685, 7.072, 7.886], [0.053, 6.23, 6.148], [9.991, 10.393, 6.275], [1.025, 9.971, 6.5], [4.355, 6.448, 14.761], [6.66, 10.376, 8.737], [6.28, 5.552, 6.572], [3.852, 8.416, 7.541], [5.303, 1.534, 5.484], [3.381, 3.003, 6.332], [5.571, 2.79, 7.911], [1.128, 8.597, 5.672], [1.089, 1.383, 13.126], [5.718, 0.02, 5.932], [2.946, 6.941, 5.581], [0.526, 2.133, 18.47], [7.723, 8.751, 17.443], [5.967, 8.715, 21.006], [5.992, 4.826, 17.202], [9.65, 7.441, 16.948], [5.965, 3.468, 21.008], [2.52, -0.298, 17.287], [7.718, 3.142, 22.818], [7.717, 8.394, 22.819], [4.215, 4.583, 21.301], [2.432, 7.653, 17.339], [9.446, 10.001, 17.318], [9.403, 0.925, 18.683], [9.466, 8.717, 21.003], [0.724, 0.7, 22.766], [7.716, 9.831, 21.293], [0.849, 3.626, 17.082], [2.452, 1.111, 18.662], [7.647, 3.654, 17.422], [9.469, 0.742, 20.812], [4.218, 0.7, 22.765], [2.463, 3.47, 21.008], [6.122, -0.097, 16.974], [7.62, -0.41, 19.138], [4.217, 9.83, 21.294], [4.346, -0.395, 19.105], [0.714, 3.14, 22.826], [0.73, -0.299, 19.175], [5.938, 7.782, 17.298], [5.966, 5.993, 20.816], [2.466, 7.246, 22.398], [7.719, 4.822, 19.14], [2.465, 1.993, 22.393], [4.133, 3.69, 17.204], [9.466, 1.996, 22.394], [-0.285, 7.236, 14.634], [0.79, 8.895, 17.529], [0.712, 8.393, 22.82], [0.716, 4.581, 21.301], [9.545, 6.108, 18.689], [5.904, 2.213, 16.897], [2.468, 0.746, 20.806], [5.537, 0.928, 14.859], [2.428, 6.209, 18.743], [4.212, 3.14, 22.822], [5.94, 6.246, 18.698], [4.129, 8.737, 17.49], [9.469, 3.465, 21.007], [7.709, 0.703, 22.763], [0.725, 4.823, 19.125], [0.722, 5.953, 22.77], [0.715, 9.833, 21.293], [4.203, 7.338, 19.01], [2.471, 5.996, 20.814], [2.464, 8.721, 21.011], [9.466, 5.992, 20.816], [7.718, 5.952, 22.772], [9.449, 4.653, 17.191], [5.926, 1.022, 18.775], [5.964, 0.743, 20.807], [4.217, 8.39, 22.819], [5.967, 7.244, 22.398], [4.251, 2.178, 18.83], [7.712, 2.16, 18.812], [9.466, 7.248, 22.395], [2.404, 4.907, 17.166], [4.192, 4.845, 19.065], [5.964, 1.995, 22.391], [7.718, 4.582, 21.298], [4.216, 5.95, 22.776], [2.547, 2.363, 17.024], [7.592, 3.27, 15.015], [0.933, 9.055, 15.474], [7.84, 7.308, 18.825], [0.967, 7.821, 14.888], [7.574, 10.02, 13.524], [8.128, 8.273, 15.43], [6.009, 4.715, 13.702], [4.214, 3.779, 9.728], [5.865, 1.028, 16.103], [0.618, 7.39, 18.981], [8.973, 2.188, 16.523], [3.898, 8.635, 15.423], [9.347, 1.988, 14.13], [8.696, 2.425, 15.229], [3.442, 7.427, 14.949], [2.922, 4.254, 9.927], [2.966, 0.404, 14.604], [2.116, 7.106, 14.692], [4.005, 3.865, 15.163], [9.296, 7.625, 15.574]]}, "run_times": ["melt and quench of 2 cells with the learned potential PET-MAD, 64 runs (163 atoms): 2,264 to 5,945 s each on 4 vCPUs (AMD EPYC, Intel Xeon).", "r²SCAN relaxation, 128 runs (163 atoms): 100 to 1,123 s each on 16 vCPUs (AMD EPYC, Intel Xeon).", "HSE06 single point, 4 runs (163 atoms): 363 to 443 s each on 16 vCPUs (AMD EPYC)."]}